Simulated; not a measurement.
{"formula": "C5H5NS", "space_group": "P2_1/c", "property": "electric field gradients and quadrupole couplings", "method": {"name": "r²SCAN+rVV10", "program": "dft", "known_error": "In our tests on 74 crystals, 83 quadrupole couplings of various elements lay typically 10% from the measured ones, and within 25% four times in five, though small ones can be far off."}, "notes": ["The gradients are for atoms at rest. Vzz is the tensor's principal value of largest size. A coupling is the size of eQVzz/h, for the isotope's tabulated quadrupole moment Q (Stone, IAEA, INDC(NDS)-0833, 2021). A site's number counts its element's sites in the structure's order.", "Our tests had no ²H, and no ¹⁴N in a molecule. Where water or a CH₃, NH₃ or NH₄ group turns, a measured coupling is an average, and can be far smaller.", "The remaining notes are on the crystal's structure and ground state.", "In a crystal of molecules, the gap in r²SCAN+rVV10 was typically 35 to 45% narrower than by G₀W₀ in our tests."], "caution": "Some of these results are doubtful; see the notes after them.", "structure": {"cell": {"a": 6.926, "b": 6.087, "c": 11.642, "beta": 90.41}, "sites": [["C", "4e", 0.1802, 0.2339, 0.3613], ["C", "4e", 0.1786, 0.1257, 0.7696], ["C", "4e", 0.2532, 0.0169, 0.3506], ["C", "4e", 0.3166, 0.1064, 0.1511], ["C", "4e", 0.3221, 0.5408, 0.7399], ["H", "4e", 0.1196, 0.2107, 0.9416], ["H", "4e", 0.1256, 0.5411, 0.2756], ["H", "4e", 0.2439, 0.0773, 0.5981], ["H", "4e", 0.3691, 0.0683, 0.0661], ["H", "4e", 0.3808, 0.7029, 0.7245], ["N", "4e", 0.2453, 0.1896, 0.6663], ["S", "4e", 0.2555, 0.6638, 0.9626]], "relaxed_in": "r²SCAN+rVV10", "starting_structure": "a measured one from the Crystallography Open Database"}, "values": {"sites": {"C1": {"Vzz_1e21_V_per_m2": 2.35, "asymmetry": 0.21}, "C2": {"Vzz_1e21_V_per_m2": -3.18, "asymmetry": 0.74}, "C3": {"Vzz_1e21_V_per_m2": 3.65, "asymmetry": 0.37}, "C4": {"Vzz_1e21_V_per_m2": -3.26, "asymmetry": 0.73}, "C5": {"Vzz_1e21_V_per_m2": 2.2, "asymmetry": 0.17}, "H1": {"Vzz_1e21_V_per_m2": 2.87, "asymmetry": 0.07, "isotope": "2H", "quadrupole_coupling_size_MHz": 0.199, "highest_NQR_line_MHz": 0.153}, "H2": {"Vzz_1e21_V_per_m2": 2.82, "asymmetry": 0.08, "isotope": "2H", "quadrupole_coupling_size_MHz": 0.195, "highest_NQR_line_MHz": 0.15}, "H3": {"Vzz_1e21_V_per_m2": 2.29, "asymmetry": 0.22, "isotope": "2H", "quadrupole_coupling_size_MHz": 0.158, "highest_NQR_line_MHz": 0.127}, "H4": {"Vzz_1e21_V_per_m2": 2.82, "asymmetry": 0.09, "isotope": "2H", "quadrupole_coupling_size_MHz": 0.195, "highest_NQR_line_MHz": 0.151}, "H5": {"Vzz_1e21_V_per_m2": 2.88, "asymmetry": 0.06, "isotope": "2H", "quadrupole_coupling_size_MHz": 0.199, "highest_NQR_line_MHz": 0.152}, "N": {"Vzz_1e21_V_per_m2": 2.8, "asymmetry": 0.88, "Vzz_axis": "at 89° to the line to its nearest atom, an H", "isotope": "14N", "quadrupole_coupling_size_MHz": 1.38, "highest_NQR_line_MHz": 1.34}, "S": {"Vzz_1e21_V_per_m2": 18.7, "asymmetry": 0.73, "isotope": "33S", "quadrupole_coupling_size_MHz": 31.3, "highest_NQR_line_MHz": 17.0}}}, "ground_state": {"method": "r²SCAN+rVV10", "program": "dft", "energy_above_hull_meV_per_atom": 183, "magnetic_order": "none"}, "notes_on_the_results": {"notes": ["By Löwdin's projections, N's p orbital along the axis of Vzz holds 1.19 electrons, and the two across it 1.38 each on average. These counts move charge from anions to cations, so they compare only between sites with like neighbours, and to about 0.03 electron. In our tests an imbalance of under 0.2 electron followed the gradient poorly.", "Where the asymmetry is near 1, Vzz's sign and axis say little.", "The remaining notes are on the crystal's structure and ground state.", "Its volume ends 6% smaller than in the measured structure from which it began. The calculation leaves out thermal and zero-point expansion."]}, "run_times": {"this_property": ["r²SCAN+rVV10 single point with electric field gradients (48 atoms, 72 k-points): 23 s on 16 vCPUs (Intel Xeon).", "r²SCAN+rVV10 single point (48 atoms, 72 k-points): 25 s on 16 vCPUs (Intel Xeon).", "Together these used 13 vCPU-minutes."]}}